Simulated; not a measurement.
{"formula": "Rb2TeBr6", "space_group": "Fm-3m", "property": "the gap in a hybrid whose share of exact exchange follows the crystal's screening", "method": {"name": "a dielectric-dependent hybrid, starting from the crystal as relaxed in r²SCAN+rVV10", "program": "dft", "run_in": "DD-r²SCANH with spin–orbit coupling", "in_general": "DD-r²SCANH is r²SCAN with a share 1/ε∞ of exact exchange at every range. Elements beyond Ni bring spin–orbit coupling, except beside some lanthanides. Zero-point motion, narrowing wide gaps by up to 1 eV, is omitted. Allowing for both, over 39 solids (Riemelmoser et al., 2026, Nat. Commun. 17, 8323) its mean error was 0.1 eV for gaps under 4.5 eV and 0.4 above. HSE06 rivals it only below 2 eV. The DFT code gives the permittivity and the levels, and our own scripts find the band edges among them.", "caveats": ["This hybrid has no fitted number, but its authors chose r²SCAN as its base by agreement with measured band gaps, and this crystal may have been among those compared."]}, "notes": ["That share is the inverse of the electronic permittivity, which by perturbation theory in r²SCAN is 3.99."], "structure": {"cell": {"a": 10.701}, "sites": [["Rb", "8c", 0.25, 0.25, 0.25], ["Te", "4a", 0, 0, 0], ["Br", "24e", 0.2528, 0, 0]], "relaxed_in": "r²SCAN+rVV10", "starting_structure": "a calculated one from the Materials Project"}, "values": {"band_gap_by_DD-r²SCANH_in_eV": 3.06, "excess_of_the_least_direct_gap_over_the_band_gap_by_DD-r²SCANH_in_eV": 0.34, "electronic_permittivity_by_r²SCAN": 3.99}, "notes_on_the_results": {"notes": ["The DFT code calculated the crystal as relaxed in r²SCAN+rVV10, with no atom moved, in the dielectric-dependent hybrid DD-r²SCANH, which here is r²SCAN with 25.0% exact exchange at every range.", "Band gap in DD-r²SCANH, with spin–orbit coupling: 3.06 eV, indirect, from X to L. The least direct gap is 3.40 eV, at L. Without the coupling the band gap is 3.16 eV."]}, "run_times": {"this_calculation": ["r²SCAN DFPT permittivity and Born charges with their ground state (9 atoms, 4×4×4 k-mesh, further k-points of its own for the field's response): 22 s on 4 vCPUs (Intel Xeon).", "r²SCAN0 single point with band energies (9 atoms, 3×3×3 k-mesh, bands at 3 k-points): 81 s on 16 vCPUs (Intel Xeon).", "r²SCAN+SOC single point with band energies (9 atoms, 3×3×3 k-mesh, with a search for the band edges over many further k-points): 16 s on 16 vCPUs (AMD EPYC).", "r²SCAN0+SOC single point with band energies (9 atoms, 3×3×3 k-mesh, bands at 3 k-points): 5.1 min on 16 vCPUs (Intel Xeon).", "Together these used 1.8 vCPU-hours."]}}